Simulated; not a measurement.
{"formula": "LaPtAu4", "space_group": "R3m", "property": "plasma frequency and Fermi velocity", "method": {"name": "r²SCAN", "program": "The DFT code and BoltzTraP2 26.3.1", "known_error": "In our tests on 28 metals, its plasma frequencies missed the measured ones by 13% in the median and were mostly too high, most of all in the magnets Fe and FeSn, at 1.7 and 2.6 times the measured."}, "notes": ["BoltzTraP2 interpolated the bands from 1313 irreducible k-points. The sums over the Fermi surface are at 300 K, without spin–orbit coupling. The plasma frequency is Drude's, unscreened. All electrons are taken to have one mean free path λ, which isn't calculated. Correlations that make electrons heavier are left out."], "structure": {"cell": {"a": 5.529, "c": 13.534}, "sites": [["La", "3a", 0, 0, 0], ["Pt", "3a", 0, 0, 0.3725], ["Au", "3a", 0, 0, 0.7478], ["Au", "9b", 0.1676, 0.8324, 0.2051]], "relaxed_in": "r²SCAN", "starting_structure": "a calculated one, made by putting other elements into a structure from the Materials Project or the Crystallography Open Database and relaxing it with the learned potential PET-OMat"}, "values": {"plasma_frequency_eV": 4.04, "rms_fermi_velocity_1e5_m_per_s": 4.7, "resistivity_times_mean_free_path_1e-16_ohm_m2": 16.1, "lowest_plasma_frequency_eV": 3.36, "highest_plasma_frequency_eV": 4.34, "resistivity_times_mean_free_path_along_best_axis_1e-16_ohm_m2": 14.4, "resistivity_times_mean_free_path_along_worst_axis_1e-16_ohm_m2": 20.9}, "ground_state": {"method": "r²SCAN", "program": "dft", "energy_above_hull_meV_per_atom": 11, "magnetic_order": "none"}, "notes_on_the_results": {"notes": ["The plasma frequency is 4.34 eV in the ab plane and 3.36 along c, with a root mean square of 4.04. On their own k-mesh, these sums have 0.56 states per eV and atom at the Fermi level.", "The resistivity times λ is 14.4 × 10⁻¹⁶ Ω m² in the ab plane and 20.9 along c, with a harmonic mean of 16.1."]}, "run_times": {"this_property": ["r²SCAN single point with band energies, 2 runs (6 atoms, 7×7×7 k-mesh): 12 s (bands at 77 k-points) and 30 s (bands at 189 k-points) on 4 vCPUs (AMD EPYC).", "r²SCAN single point with band energies, 5 runs (6 atoms, 7×7×7 k-mesh): from 14 s (bands at 320 k-points) to 40 s (bands at 1,313 k-points) on 16 vCPUs (AMD EPYC), summing to 1.8 min.", "BoltzTraP2, band interpolation and Boltzmann transport, 4 runs (6 atoms, 3 bands): from 5 s (77 irreducible k-points) to 16 s (1,313 irreducible k-points) on 4 vCPUs (AMD EPYC), summing to 36 s.", "Together these used 33 vCPU-minutes."]}}